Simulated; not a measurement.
{"formula": "Zr4CBi2N", "space_group": "P-3m1", "property": "relaxed structure and formation energy", "method": {"name": "r²SCAN", "program": "our DFT code", "known_error": "On compounds other than oxides and halides in our tests, it missed measured formation enthalpies by 0.06 eV per atom and volumes by 1.6% on average. Its competing phases and elements may have used any of our builds. Put on one zero, their energies agreed within 0.13 meV per atom in nine of ten, but about one magnetic run in fifty ended in another state."}, "notes": ["A learned potential took the relaxation's first steps, and DFT finished it. No distortion of lower symmetry was looked for, except any that an order of spins or orbitals brings, so the crystal may be unstable against one.", "The values with spin–orbit coupling rest on a further run, with no atom moved. All the others leave it out. In our tests on six compounds, our DFT code and VASP differed by 0.01 eV per atom on average in the coupling's effect on the formation energy.", "The hull is built from a list of measured and predicted phases of these elements, in the same method. Most of those were relaxed by a learned potential and then loosely by DFT, which in a few left the potential's cell as it was.", "In our tests the cohesive energies of 22 transition metals missed by 0.4 eV per atom on average, and a compound carries its elements' errors in proportion.", "Without spin–orbit coupling, which lowers free atoms of Tl, Pb, Bi and Po, the cohesive energy is too high.", "The states at the Fermi level are averaged over about 0.1 eV.", "A label such as Zr1 counts that element's sites, in the structure's order.", "Our list of phases has no other structure of this formula, so none was compared."], "structure": {"cell": {"a": 3.5, "c": 13.957}, "sites": [["Zr", "2d", "1/3", "2/3", 0.0852], ["Zr", "2d", "1/3", "2/3", 0.4205], ["C", "1a", 0, 0, 0], ["Bi", "2d", "1/3", "2/3", 0.7455], ["N", "1b", 0, 0, 0.5]], "relaxed_in": "r²SCAN", "before_relaxation": {"source": "a calculated one from the Open Quantum Materials Database", "space_group": "P-3m1", "cell": {"a": 3.492, "c": 14.139}, "sites": [["Zr", "2d", "1/3", "2/3", 0.0844], ["Zr", "2d", "1/3", "2/3", 0.4205], ["C", "1a", 0, 0, 0], ["Bi", "2d", "1/3", "2/3", 0.7461], ["N", "1b", 0, 0, 0.5]]}}, "values": {"formation_energy_eV_per_atom": -0.915, "energy_above_hull_meV_per_atom": 90, "cohesive_energy_eV_per_atom": 5.88, "band_gap_eV": 0.0, "states_at_fermi_level_per_eV_per_atom": 0.46, "unenhanced_sommerfeld_coefficient_mJ_per_K2_per_mol_of_atoms": 1.09, "density_g_per_cm3": 9.07, "volume_Å3_per_atom": 18.51, "magnetic_order": "none", "formation_energy_with_spin_orbit_eV_per_atom": -0.898, "band_gap_with_spin_orbit_eV": 0.0, "states_at_fermi_level_with_spin_orbit_per_eV_per_atom": 0.49, "dimensions_of_bonding": 3, "is_polar": false, "nearest_neighbours_Å": {"Zr–N": 2.31, "Zr–C": 2.34, "Zr–Bi": 3.07}, "neighbours": {"Zr1": "3 C at 2.34 Å, 3 Bi at 3.11 Å and 9 Zr (3 at 3.12 and 6 at 3.50 Å)", "Zr2": "3 N at 2.31 Å, 9 Zr (3 at 3.00 and 6 at 3.50 Å) and 3 Bi at 3.07 Å", "C": "6 Zr at 2.34 Å [CZr₆ octahedron, angles 83 to 97°]", "Bi": "6 Zr (3 at 3.07 and 3 at 3.11 Å) and 6 Bi at 3.50 Å", "N": "6 Zr at 2.31 Å [NZr₆ octahedron, angles 81 to 99°]"}, "lowest_mixture_of_other_formulas": [{"formula": "ZrBi", "space_group": "Cmcm", "share_of_atoms": 0.5, "formation_energy_eV_per_atom": -0.477, "structure_is_from": "the Materials Project"}, {"formula": "Zr2CN", "space_group": "I4_1/amd", "share_of_atoms": 0.5, "formation_energy_eV_per_atom": -1.534, "structure_is_from": "our own calculations"}], "energy_above_that_mixture_meV_per_atom": 90}, "notes_on_the_results": {"notes": ["Through its 3 C, Zr1 shares edges with 3 Zr, and corners with 9 Zr (Zr–C–Zr 97 to 180°). Through its 3 N, Zr2 shares edges with 3 Zr, and corners with 9 Zr (Zr–N–Zr 99 to 180°). That count leaves out Bi.", "The formation energy is relative to ω-Zr (lower in r²SCAN than its usual form), graphite, rhombohedral Bi and N₂ molecules.", "No lower state came from starting with parallel spins. The first, coarse run had moments, which died in the relaxation."]}, "run_times": {"relaxation_and_ground_state": ["The learned potential PET-MAD, first guess at the structure, which DFT may not use (8 atoms): 10 s on 4 vCPUs (AMD EPYC).", "Our DFT code, r²SCAN single point, 5 runs (8 atoms): from 6 s (300 k-points, light settings) to 13 s (300 k-points, spin-polarised, light settings) on 4 vCPUs (AMD EPYC), summing to 56 s.", "Our DFT code, r²SCAN relaxation, 3 runs (8 atoms): from 10 s (784 k-points, 4 steps) to 12 s (324 k-points, spin-polarised, 5 steps) on 16 vCPUs (AMD EPYC), summing to 33 s.", "Our DFT code, r²SCAN single point with band energies (8 atoms, 363 k-points, bands at 211 k-points): 10 s on 16 vCPUs (AMD EPYC).", "Our DFT code, r²SCAN single point with density of states (8 atoms, 192 k-points, 1,536-point k-mesh for the density of states): 10 s on 4 vCPUs (AMD EPYC).", "Our DFT code, r²SCAN+SOC single point with density of states (8 atoms, 192 k-points, 1,536-point k-mesh for the density of states): 19 s on 16 vCPUs (AMD EPYC).", "Together these used 22 vCPU-minutes."]}}